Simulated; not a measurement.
{"formula": "Sr2Rh3CuBi4", "space_group": "P-4m2", "property": "relaxed structure and formation energy", "method": {"name": "r²SCAN+rVV10", "program": "dft"}, "notes": ["A learned potential took the relaxation's first steps, and DFT finished it. No distortion of lower symmetry was looked for, except any that an order of spins or orbitals brings, so the crystal may be unstable against one.", "The values with spin–orbit coupling rest on a further run, with no atom moved. All the others leave it out. In our tests on four compounds of Pb, formation energies lay 0.12 eV per atom below measured enthalpies on average without the coupling, and 0.03 below with it.", "The hull is built from a list of measured and predicted phases of these elements, in the same method. Most of those were relaxed by a learned potential and then loosely by DFT, which in a few left the potential's cell as it was.", "In our tests the cohesive energies of 22 transition metals missed by 0.4 eV per atom on average, and a compound carries its elements' errors in proportion.", "Without spin–orbit coupling, which lowers free atoms of Tl, Pb, Bi and Po, the cohesive energy is too high.", "The states at the Fermi level are averaged over about 0.1 eV.", "A label such as Rh1 counts that element's sites, in the structure's order.", "The formation energy is relative to fcc Sr (ferromagnetic in r²SCAN+rVV10, unlike the real metal; the moments lower that metal by about 8 meV per Sr atom), fcc Rh, fcc Cu and rhombohedral Bi.", "Our list of phases has no other structure of this formula, so none was compared."], "values": {"formation_energy_eV_per_atom": -0.415, "energy_above_hull_meV_per_atom": 78, "cohesive_energy_eV_per_atom": 3.98, "band_gap_eV": 0.0, "states_at_fermi_level_per_eV_per_atom": 0.61, "unenhanced_sommerfeld_coefficient_mJ_per_K2_per_mol_of_atoms": 1.44, "density_g_per_cm3": 9.6, "volume_Å3_per_atom": 23.92, "magnetic_order": "none", "formation_energy_with_spin_orbit_eV_per_atom": -0.369, "band_gap_with_spin_orbit_eV": 0.0, "states_at_fermi_level_with_spin_orbit_per_eV_per_atom": 0.62, "dimensions_of_bonding": 3, "is_polar": false, "nearest_neighbours_Å": {"Rh–Bi": 2.66, "Cu–Bi": 2.72, "Sr–Rh": 3.5}, "neighbours": {"Sr": "6 Rh (2 at 3.50 and 4 at 3.65 Å), 2 Cu at 3.50 Å and 8 Bi (4 at 3.59 and 4 at 3.62 Å) [1 more Bi at 3.88 Å]", "Rh1": "4 Bi at 2.72 Å, 4 Cu at 3.36 Å and 4 Sr at 3.50 Å", "Rh2": "5 Bi (1 at 2.66 and 4 at 2.71 Å) and 4 Sr at 3.65 Å", "Cu": "4 Bi at 2.72 Å, 4 Rh at 3.36 Å and 4 Sr at 3.50 Å", "Bi1 and Bi2": "4 Rh at 2.71 Å, 4 Bi at 3.36 Å and 4 Sr at 3.62 Å", "Bi3": "3 Rh (1 at 2.66 and 2 at 2.72 Å), 2 Cu at 2.72 Å and 4 Sr at 3.59 Å [1 more Sr at 3.88 Å]"}, "lowest_mixture_of_other_formulas": [{"formula": "RhBi", "space_group": "P6_3/mmc", "share_of_atoms": 0.5, "formation_energy_eV_per_atom": -0.202, "structure_is_from": "the Materials Project"}, {"formula": "Sr4Bi3", "space_group": "Pbam", "share_of_atoms": 0.35, "formation_energy_eV_per_atom": -1.121, "structure_is_by_analogy": true}, {"formula": "Cu", "share_of_atoms": 0.1}, {"formula": "Rh", "share_of_atoms": 0.05}], "energy_above_that_mixture_meV_per_atom": 78}, "structure": {"cell": {"a": 4.754, "c": 10.585}, "sites": [["Sr", "2g", 0, 0.5, 0.2424], ["Rh", "1a", 0, 0, 0], ["Rh", "2g", 0, 0.5, 0.6239], ["Cu", "1b", 0.5, 0.5, 0], ["Bi", "1c", 0.5, 0.5, 0.5], ["Bi", "1d", 0, 0, 0.5], ["Bi", "2g", 0, 0.5, 0.8757]], "relaxed_in": "r²SCAN+rVV10", "before_relaxation": {"source": "a calculated one from the Alexandria database", "space_group": "P-4m2", "cell": {"a": 4.802, "c": 10.847}, "sites": [["Sr", "2g", 0, 0.5, 0.2404], ["Rh", "1a", 0, 0, 0], ["Rh", "2g", 0, 0.5, 0.6261], ["Cu", "1b", 0.5, 0.5, 0], ["Bi", "1c", 0.5, 0.5, 0.5], ["Bi", "1d", 0, 0, 0.5], ["Bi", "2g", 0, 0.5, 0.875]]}}, "notes_on_the_results": {"notes": ["The Sr₄Bi₃ in the mixture lies 22 meV per atom below a measured form, which is in space group I-43d (COD 4344124).", "No lower state came from starting with parallel or opposed spins."], "on_the_method": {"known_error": "On compounds with a large volume per atom in our tests, it missed measured formation enthalpies by 0.06 eV per atom and volumes by 1.7% on average. Its competing phases and elements may have used any of our builds. Put on one zero, their energies agreed within 0.13 meV per atom in nine of ten, but about one magnetic run in fifty ended in another state."}}, "run_times": {"relaxation_and_ground_state": ["The learned potential PET-MAD, first guess at the structure, which DFT may not use (10 atoms): 13 s on 4 vCPUs (AMD EPYC).", "r²SCAN+rVV10 single point, 8 runs (10 atoms): from 13 s (128 k-points, light settings) to 35 s (128 k-points, spin-polarised, light settings) on 4 vCPUs (AMD EPYC), summing to 3.3 min.", "r²SCAN+rVV10 single point, 3 runs (20 atoms, 64 k-points, spin-polarised, light settings): 15 to 27 s each on 16 vCPUs (AMD EPYC), summing to 61 s.", "r²SCAN+rVV10 relaxation (10 atoms, 192 k-points, 6 steps): 15 s on 16 vCPUs (AMD EPYC).", "r²SCAN+rVV10 single point with band energies (10 atoms, 192 k-points, bands at 121 k-points): 16 s on 16 vCPUs (AMD EPYC).", "r²SCAN+rVV10 single point with density of states (10 atoms, 72 k-points, 576-point k-mesh for the density of states): 12 s on 16 vCPUs (AMD EPYC).", "r²SCAN+rVV10+SOC single point with density of states (10 atoms, 72 k-points, 576-point k-mesh for the density of states): 32 s on 16 vCPUs (AMD EPYC).", "Together these used 50 vCPU-minutes."]}}